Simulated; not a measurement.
{"formula": "RbSO2F", "space_group": "P2_1/m", "property": "phonon spectrum", "method": {"name": "harmonic phonons by finite displacements in r²SCAN", "program": "The DFT code for the forces and phonopy 4.13 for the interpolation, with our own scripts for the force constants and sums", "known_error": "In our tests of r²SCAN on insulators without moments, the highest optical frequency at Γ, without any longitudinal shift, was typically 1.3% from the measured one (91 crystals) and the entropy at 298 K 1.2% (62), with nine in ten within about 6 and 4%, but one soft polar mode was 30% too low."}, "notes": ["The force constants are from frozen waves at 16 distinct wavevectors, on a superlattice that is at least 18 Å across.", "The LO–TO splitting is from Born charges and ε∞ found by perturbation theory with r²SCAN.", "The optical frequencies at Γ are without the shift of the longitudinal modes.", "The sums over the modes are given whether or not the crystal survives to each temperature, and leave out anharmonicity and thermal expansion.", "An instability between the calculated wavevectors could be missed, as could a weak one to a uniform strain.", "The Debye temperature is that of a Debye spectrum with the same mean frequency, and can lie far from the usual one, which rests on the sound waves.", "The dispersion's lines are in the reciprocal axes of the conventional cell, and run from Γ up to the wave that doubles the primitive cell. A point with * is interpolated, which is least sure for the lowest branches, and can make a real mode imaginary. At ζ = 0 the longitudinal modes have their shift for that direction.", "Wavevectors q are in the reciprocal axes of the conventional cell.", "The remaining notes are on the crystal's structure and ground state.", "The gap in r²SCAN is typically 20 to 30% too narrow, by our tests."], "structure": {"cell": {"a": 4.78, "b": 5.918, "c": 7.058, "beta": 106.19}, "sites": [["Rb", "2e", 0.1623, 0.25, 0.2852], ["S", "2e", 0.3966, 0.25, 0.8243], ["O", "4f", 0.3308, 0.0447, 0.7026], ["F", "2e", 0.7831, 0.25, 0.8737]], "relaxed_in": "r²SCAN", "starting_structure": "a calculated one from the Materials Project"}, "values": {"has_imaginary_modes": false, "highest_frequency_cm-1": 1232, "optical_frequencies_at_gamma_cm-1": [42, 46, 63, 71, 76, 91, 91, 100, 104, 105, 111, 115, 122, 124, 130, 350, 350, 361, 364, 471, 472, 574, 577, 1106, 1110, 1170, 1186], "highest_longitudinal_frequency_at_gamma_cm-1": 1232, "frequencies_at_zone_boundary_cm-1": {"q = (0, 0, 1/2)": [30, 31, 33, 34, 53, 67, 71, 83, 87, 89, 98, 104, 111, 112, 120, 122, 129, 134, 349, 351, 363, 367, 476, 479, 577, 581, 1111, 1124, 1173, 1182], "q = (0, 1/2, 0)": [40, 40, 55, 55, 70, 70, 75, 75, 85, 85, 102, 102, 118, 118, 120, 120, 125, 125, 351, 351, 362, 362, 471, 471, 576, 576, 1104, 1104, 1217, 1217], "q = (1/2, 1/2, 1/2)": [44, 44, 50, 50, 63, 63, 80, 80, 96, 96, 98, 98, 113, 113, 121, 121, 125, 125, 356, 356, 379, 379, 503, 503, 587, 587, 1100, 1100, 1188, 1188], "q = (1/2, 0, 0)": [47, 55, 57, 59, 62, 74, 80, 89, 96, 99, 100, 103, 105, 108, 112, 112, 122, 123, 349, 352, 381, 382, 492, 534, 586, 596, 1100, 1105, 1177, 1179], "q = (1/2, 1/2, 0)": [48, 48, 57, 57, 62, 62, 81, 81, 89, 89, 106, 106, 110, 110, 121, 121, 123, 123, 355, 355, 380, 380, 509, 509, 586, 586, 1099, 1099, 1189, 1189], "q = (1/2, 0, 1/2)": [50, 50, 52, 53, 65, 75, 82, 91, 93, 98, 100, 100, 101, 105, 109, 122, 122, 128, 349, 352, 376, 384, 504, 513, 588, 597, 1102, 1103, 1176, 1180], "q = (0, 1/2, 1/2)": [54, 54, 56, 56, 71, 71, 74, 74, 90, 90, 94, 94, 117, 117, 124, 124, 126, 126, 350, 350, 362, 362, 474, 474, 576, 576, 1104, 1104, 1209, 1209]}, "dispersion_cm-1": {"(ζ, 0, 0)": {"ζ = 0": [0, 0, 0, 42, 46, 63, 71, 76, 91, 95, 104, 105, 107, 111, 115, 122, 124, 147, 350, 350, 364, 379, 472, 540, 577, 594, 1110, 1112, 1170, 1186], "ζ = 1/4": [32, 39, 48, 60, 62, 66, 69, 77, 93, 95, 101, 102, 106, 110, 113, 118, 124, 139, 350, 351, 373, 381, 483, 537, 581, 595, 1104, 1109, 1172, 1184], "ζ = 1/2": [47, 55, 57, 59, 62, 74, 80, 89, 96, 99, 100, 103, 105, 108, 112, 112, 122, 123, 349, 352, 381, 382, 492, 534, 586, 596, 1100, 1105, 1177, 1179]}, "(0, ζ, 0)": {"ζ = 0": [0, 0, 0, 42, 46, 63, 71, 85, 91, 91, 100, 104, 105, 111, 122, 124, 130, 143, 350, 354, 361, 364, 471, 472, 574, 577, 1106, 1110, 1186, 1232], "ζ = 1/4*": [21, 30, 44, 53, 54, 57, 77, 81, 87, 90, 101, 102, 109, 116, 121, 122, 128, 137, 350, 353, 360, 364, 471, 471, 574, 577, 1105, 1108, 1198, 1228], "ζ = 1/2": [40, 40, 55, 55, 70, 70, 75, 75, 85, 85, 102, 102, 118, 118, 120, 120, 125, 125, 351, 351, 362, 362, 471, 471, 576, 576, 1104, 1104, 1217, 1217]}, "(0, 0, ζ)": {"ζ = 0": [0, 0, 0, 42, 46, 63, 71, 76, 91, 92, 104, 105, 111, 115, 122, 124, 129, 135, 350, 350, 364, 366, 472, 481, 577, 582, 1110, 1125, 1170, 1186], "ζ = 1/4*": [17, 19, 37, 38, 43, 59, 69, 82, 90, 94, 98, 103, 115, 118, 119, 120, 129, 134, 349, 351, 363, 366, 473, 481, 577, 582, 1110, 1125, 1171, 1184], "ζ = 1/2": [30, 31, 33, 34, 53, 67, 71, 83, 87, 89, 98, 104, 111, 112, 120, 122, 129, 134, 349, 351, 363, 367, 476, 479, 577, 581, 1111, 1124, 1173, 1182]}}, "density_of_states": {"bin_width_cm-1": 100, "percent_of_modes": [36, 24, 0, 13, 4, 9, 0, 0, 0, 0, 1, 11, 1]}, "mean_frequency_cm-1": 326, "mean_frequency_by_element_cm-1": {"Rb": 75, "S": 468, "O": 437, "F": 211}, "debye_temperature_of_the_mean_frequency_K": 625, "widest_gap_cm-1": 497, "branch_groups": [{"branches": 18, "range_cm-1": [0, 147], "kinetic_energy_percent": {"Rb": 33, "O": 32, "F": 20, "S": 15}}, {"branches": 4, "range_cm-1": [349, 384], "kinetic_energy_percent": {"F": 48, "O": 46}}, {"branches": 2, "range_cm-1": [471, 544], "kinetic_energy_percent": {"S": 46, "O": 37, "F": 17}}, {"branches": 2, "range_cm-1": [574, 602], "kinetic_energy_percent": {"O": 54, "S": 39}}, {"branches": 2, "range_cm-1": [1099, 1125], "kinetic_energy_percent": {"O": 73, "S": 27}}, {"branches": 2, "range_cm-1": [1170, 1232], "kinetic_energy_percent": {"O": 59, "S": 41}}], "zero_point_energy_meV_per_atom": 60.5, "vibrational_free_energy_meV_per_atom": {"50 K": 60, "100 K": 54, "200 K": 34, "298 K": 5, "600 K": -120, "1000 K": -341}, "vibrational_entropy_J_per_K_mol_atoms": {"50 K": 5.8, "100 K": 13.7, "200 K": 24.5, "298 K": 32.0, "600 K": 46.9, "1000 K": 58.8}, "isochoric_heat_capacity_J_per_K_mol_atoms": {"50 K": 9.1, "100 K": 13.6, "200 K": 17.5, "298 K": 19.7, "600 K": 22.8, "1000 K": 24.0}, "isochoric_specific_heat_at_298_K_J_per_g_K": 0.584, "mean_on_site_force_constant_N_per_m": {"Rb": 33, "S": 748, "O": 337, "F": 79}, "rms_displacement_along_one_axis_at_298_K_Å": {"Rb": 0.16, "S": 0.157, "O": 0.188, "F": 0.215}, "rms_displacement_along_one_axis_at_0_K_Å": {"Rb": 0.056, "S": 0.06, "O": 0.081, "F": 0.088}, "rms_displacement_by_axis_at_298_K_Å": {"Rb": {"a": 0.151, "b": 0.163, "c": 0.167}, "S": {"a": 0.143, "b": 0.171, "c": 0.153}, "O": {"a": 0.186, "b": 0.153, "c": 0.22}, "F": {"a": 0.163, "b": 0.259, "c": 0.223}}}, "ground_state": {"method": "r²SCAN", "program": "dft", "energy_above_hull_meV_per_atom": 53, "magnetic_order": "none"}, "notes_on_the_results": {"notes": ["The zone's boundary is listed only where a wave doubles the cell. The softest mode there has 42% of its kinetic energy on Rb, 24% on S, 19% on O and 16% on F, and moves the atoms mostly along b."]}, "run_times": {"this_property": ["r²SCAN single point, 78 runs: from 10 s (10 atoms, 64 k-points) to 28 s (20 atoms, 32 k-points) on 4 vCPUs (AMD EPYC), summing to 24 min.", "r²SCAN single point, 96 runs (40 atoms, 16 k-points): 12 to 28 s each on 16 vCPUs (AMD EPYC), summing to 25 min.", "r²SCAN DFPT permittivity and Born charges with their ground state (10 atoms, 48 k-points, further k-points of its own for the field's response): 9 s on 16 vCPUs (AMD EPYC).", "phonopy, phonon spectrum and thermal properties from given force constants (10 atoms): 3 s on 4 vCPUs (AMD EPYC).", "phonopy, phonon density of states from given force constants (10 atoms): 2 s on 4 vCPUs (AMD EPYC).", "phonopy, phonon dispersion from given force constants (10 atoms): 2 s on 4 vCPUs (AMD EPYC).", "Together these used 8.4 vCPU-hours."]}}